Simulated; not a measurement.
{"formula": "Sb4Te3", "space_group": "R-3m", "property": "band gap", "method": {"name": "HSE06, without phonons or spin–orbit coupling, but for the values that name the coupling", "program": "dft", "known_error": "In our tests HSE06 closed several narrow gaps, of up to 0.3 eV, and an optical one of 0.75 eV. A zero can also be false where the real crystal has a lower symmetry."}, "notes": ["The calculation keeps the crystal's symmetry, so it could miss a gap that needs orbitals or charges to order, or atoms to pair."], "caution": "The crystal's structure or ground state is in some doubt; see the notes after the results.", "structure": {"cell": {"a": 4.302, "c": 84.317}, "sites": [["Sb", "6c", 0, 0, 0.0319], ["Sb", "6c", 0, 0, 0.2507], ["Sb", "6c", 0, 0, 0.3195], ["Sb", "6c", 0, 0, 0.4626], ["Te", "6c", 0, 0, 0.1058], ["Te", "6c", 0, 0, 0.1841], ["Te", "6c", 0, 0, 0.3958]], "relaxed_in": "r²SCAN+rVV10", "starting_structure": "a measured one from the Crystallography Open Database"}, "values": {"band_gap_eV": 0.0, "band_gap_with_spin_orbit_eV": 0.0}, "ground_state": {"method": "r²SCAN+rVV10", "program": "dft", "energy_above_hull_meV_per_atom": 1, "band_gap_eV": 0.0, "band_gap_with_spin_orbit_eV": 0.0, "magnetic_order": "none"}, "notes_on_the_results": {"notes": ["The bands touch, cross or nearly do, so any gap is under 0.05 eV.", "The band edges aren't followed once the gap has closed, so how far the bands overlap or have crossed is unknown.", "When HSE06 is made self-consistent with spin–orbit coupling, any gap is still under 0.05 eV.", "The remaining notes are on the crystal's structure and ground state.", "The ground state's bands, in r²SCAN+rVV10, touch or overlap only slightly, and that functional can close a real gap."]}, "run_times": {"this_property": ["HSE06 single point with band energies (14 atoms, 49 k-points, bands at 8 k-points): 3.5 min on 16 vCPUs (AMD EPYC).", "HSE06+SOC single point with band energies (14 atoms, 49 k-points, bands at 3 k-points): 39 min on 16 vCPUs (AMD EPYC).", "Together these used 11 vCPU-hours."]}}